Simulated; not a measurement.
{"formula": "BaAl4Se7", "space_group": "Pc", "property": "the gap, split-off energies, and Rashba and valley splittings of an insulator", "method": {"name": "a study of the band edges with spin–orbit coupling, starting from the crystal as relaxed in r²SCAN+rVV10", "program": "dft", "settings": {"functional": "r2SCAN"}, "run_in": "r²SCAN with spin–orbit coupling", "as_run": ["The DFT code calculated the crystal again in r²SCAN with spin–orbit coupling, self-consistently and with no atom moved."], "in_general": "The DFT code finds the band edges self-consistently with spin–orbit coupling, on the ground state's structure. A Rashba or other linear coefficient is half the slope at which the spins' branches part, from where time reversal joins them. In r²SCAN, split-off energies lie typically 5% under the measurements in Carrier and Wei (arXiv:cond-mat/0403409). One giant Rashba splitting matches Sakano's photoemission (arXiv:1205.3005). The gaps are too narrow. The DFT code gives the levels and spins. Our own scripts take their differences and slopes, and take the crystal field out of a split-off energy by Hopfield's model."}, "notes": ["The DFT code calculated the crystal again in r²SCAN with spin–orbit coupling, self-consistently and with no atom moved."], "values": {"band_gap_with_spin–orbit_coupling_in_r²SCAN_in_eV": 2.91, "split-off_energy_of_the_valence_edge_in_r²SCAN_in_eV": null, "spin_splitting_at_the_valence_edge_in_r²SCAN_in_meV": 0, "linear_coefficient_of_the_valence_edge's_spin_splitting_in_r²SCAN_in_eV_Å": 0.09, "share_of_Rashba's_pattern_in_the_valence_edge's_spins_in_r²SCAN_in_%": 78, "share_of_the_valence_edge's_spins_on_one_axis_in_r²SCAN_in_%": 82, "overall_share_of_the_valence_edge's_spins_on_one_axis_in_r²SCAN_in_%": 82, "split-off_energy_of_the_conduction_edge_in_r²SCAN_in_eV": null, "spin_splitting_at_the_conduction_edge_in_r²SCAN_in_meV": 0, "linear_coefficient_of_the_conduction_edge's_spin_splitting_in_r²SCAN_in_eV_Å": 0.02, "share_of_Rashba's_pattern_in_the_conduction_edge's_spins_in_r²SCAN_in_%": 0, "share_of_the_conduction_edge's_spins_on_one_axis_in_r²SCAN_in_%": null, "overall_share_of_the_conduction_edge's_spins_on_one_axis_in_r²SCAN_in_%": null, "valley_splitting_of_the_valence_edge_in_r²SCAN_in_meV": 0}, "structure": {"cell": {"a": 7.652, "b": 6.523, "c": 14.704, "beta": 121.17}, "sites": [["Ba", "2a", 0, 0.1444, 0], ["Al", "2a", 0.0739, 0.3452, 0.3184], ["Al", "2a", 0.3296, 0.1345, 0.8209], ["Al", "2a", 0.559, 0.338, 0.3051], ["Al", "2a", 0.5652, 0.4882, 0.0445], ["Se", "2a", 0.0025, -0.0003, 0.2673], ["Se", "2a", 0.2393, 0.394, 0.5025], ["Se", "2a", 0.2402, 0.4791, 0.739], ["Se", "2a", 0.4703, 0.0125, 0.2253], ["Se", "2a", 0.5596, 0.1358, 0.0061], ["Se", "2a", 0.7481, 0.4745, 0.7401], ["Se", "2a", 0.7788, 0.3522, 0.4913]], "relaxed_in": "r²SCAN+rVV10", "starting_structure": "a measured one from the Crystallography Open Database"}, "notes_on_the_results": {"notes": ["Band gap with the coupling: 2.91 eV, direct, at the zone-boundary point k = (0, 0.5, 0), against 2.92 eV without it. Here k is in the reciprocal axes of the conventional cell.", "Without the coupling, neither edge is a threefold level that lies clear of the other bands, so no split-off energy is given.", "Spins at the valence edge: the band's two branches lie within 1 meV of each other. Near the zone-boundary point k = (0, 0.5, 0) they part by 2αk, with a linear coefficient α of 0.09 eV Å along [0 1 0], under 0.05 roughly along [3 0 1], and next to nothing at right angles to both. The spins mix Rashba's pattern with Dresselhaus's. Their component along any one axis makes up at most 82% of their squared length, with each direction of k weighted by its splitting squared. Rashba's pattern makes up 78% of the spins' squared length, with the same weights.", "Spins at the conduction edge: the band's two branches lie within 1 meV of each other. Near the zone-boundary point k = (0, 0.5, 0) they have no splitting that is linear in k, or one with a coefficient under 0.05 eV Å. The fit gives about 0.021, which is too small for this tool to resolve."]}, "run_times": {"this_calculation": ["r²SCAN single point (24 atoms, 18 k-points): 17 s on 4 vCPUs (AMD EPYC).", "r²SCAN single point (24 atoms, 64 k-points): 26 s on 16 vCPUs (AMD EPYC).", "r²SCAN single point with band energies (24 atoms, 18 k-points, bands at 55 k-points): 29 s on 16 vCPUs (AMD EPYC).", "r²SCAN single point with band energies (24 atoms, 18 k-points, bands at 5 k-points): 19 s on 4 vCPUs (AMD EPYC).", "r²SCAN+SOC single point with band energies (24 atoms, 18 k-points, with a search for the band edges over many further k-points): 2.8 min on 16 vCPUs (AMD EPYC).", "Together these used 62 vCPU-minutes."]}}